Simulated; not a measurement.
{"material": "5 layers of GaSe, stacked as AbbA CaaC AbbA CaaC AbbA", "series": ["5 layers of GaSe: the stacking changes", "GaSe in alternating (ABA) stacking: the number of layers changes"], "method": "Plane-wave PAW DFT in VASP, with static nuclei and a dipole correction, for a free-standing stack. It's relaxed in r²SCAN+rVV10 at 480 eV and 12×12 k-points, and again in each of rev-vdW-DF2, optB86b-vdW and LDA, on that method's own lattice. The lattice is the lone layer's. HSE06-D3(BJ) gives single points on the r²SCAN+rVV10 structures, at 350 eV and 6×6 k-points. Levels are generalised Kohn–Sham ones, on the mesh and the lines of symmetry, or for HSE06 on its mesh and at the main method's edges and valleys. Spin–orbit coupling is left out unless it's named, and starts with spin were tried in r²SCAN+rVV10. Each layer's type of structure is assumed, and it may never have been made in that form. The stacking is chosen, and keeps its threefold symmetry. It needn't be the lowest. The FFT grids are set by hand, so that compared runs share them, and VASP warns wherever one is under its accurate size.", "definitions": "A stacking's letters are its planes' sites from the bottom, with capitals for the anions and a space between layers. Two layers are parallel if the sites run the same way from the first plane of each to its second. The binding energy is against the layers alone on the same lattice, per area of one interface, and a spacing is between the facing planes of atoms. The potential's step is the electrostatic potential in the vacuum above less that below, and so is positive where the dipole points up. An electron's vacuum level is that much higher below than above. The polarisation is the dipole per area, which is ε₀ times the step. The moved electrons are those that cross the middle of a gap as the layers are put together.", "known_errors": ["Against measurements, r²SCAN+rVV10's mean absolute error, as a share of their mean, is 16% for the steps of BN's and four dichalcogenides' parallel stacks of 2 to 6 layers (chiefly Wang et al., arXiv:2108.07659, and Cao et al., arXiv:2407.20303; 14 values, mostly too low; 18% in changes between like cases, with 13 of 16 the right way; mark met); 0.3% for hexagonal layers' lattice constants, against their bulk crystals' (11 values, mostly too high; 2.2% in changes between like cases, with 53 of 53 the right way; mark met); 1.6% for the distances between layers' middles, against their bulk crystals' (13 values, mostly too high; 3.4% in changes between like cases, with 67 of 67 the right way; mark met). The marks are our own, and were set beforehand.", "r²SCAN+rVV10's steps are 10% off measured ones in bilayers and 20% in thicker stacks, for BN and dichalcogenides. It puts MoS₂'s above those of WS₂, MoSe₂ and WSe₂, where the one study of all four puts it lowest.", "The LDA has no long-range dispersion. Its binding energies in an early sample of bilayers differ from r²SCAN+rVV10's by 34% (144 cases, mostly below, and 50% at worst).", "Band edges and gaps weren't checked against measurements. These methods' gaps, HSE06's included, are usually under a free layer's quasiparticle gap."], "layers": [{"layer": "GaSe", "structure": "of GaSe's type", "r²SCAN+rVV10": {"own_lattice_constant_A": 3.751, "strain_percent": 0.0, "size_of_its_own_step_V": 0.0}}], "each_layer_against_the_one_below": ["parallel", "parallel", "parallel", "parallel"], "lattice_constant_A": {"r²SCAN+rVV10": 3.751, "rev-vdW-DF2": 3.783, "optB86b-vdW": 3.773, "LDA": 3.706}, "binding_energy_meV_per_A2": {"r²SCAN+rVV10": 15.04, "LDA": 8.88}, "spacings_from_the_bottom_A": {"r²SCAN+rVV10": [3.303, 3.295, 3.295, 3.303], "rev-vdW-DF2": [3.22, 3.213, 3.213, 3.22], "optB86b-vdW": [3.219, 3.214, 3.214, 3.219], "LDA": [3.096, 3.094, 3.094, 3.096]}, "potential's_step_mV": {"r²SCAN+rVV10": 0.0, "rev-vdW-DF2": 0.0, "optB86b-vdW": 0.0, "LDA": 0.0, "HSE06-D3(BJ)": 0.0}, "methods_agree_on_its_sign": "too small to tell", "polarisation_pC_per_m": {"r²SCAN+rVV10": 0.0, "rev-vdW-DF2": 0.0, "optB86b-vdW": 0.0, "LDA": 0.0, "HSE06-D3(BJ)": 0.0}, "rise_of_the_mean_potential_at_the_atoms_from_each_layer_to_the_next_mV": {"r²SCAN+rVV10": [26.5, -19.0, 19.0, -26.5], "rev-vdW-DF2": [37.5, -24.8, 24.8, -37.5], "rev-vdW-DF2 with spin–orbit coupling": [37.6, -24.8, 24.8, -37.6], "optB86b-vdW": [35.6, -24.0, 24.1, -35.6], "LDA": [43.8, -33.1, 33.1, -43.8], "HSE06": [24.7, -15.8, 15.8, -24.7]}, "electrons_moved_up_across_each_gap_1e12_per_cm2": {"r²SCAN+rVV10": [-0.76, 0.68, -0.68, 0.76]}, "gap_eV": {"r²SCAN+rVV10": 1.634, "rev-vdW-DF2": 0.953, "rev-vdW-DF2 with spin–orbit coupling": 0.933, "optB86b-vdW": 1.041, "LDA": 1.108, "HSE06": 2.045}, "valence_and_conduction_edges_against_the_vacuum_above_eV": {"r²SCAN+rVV10": [-5.443, -3.809], "rev-vdW-DF2": [-5.388, -4.435], "rev-vdW-DF2 with spin–orbit coupling": [-5.363, -4.43], "optB86b-vdW": [-5.356, -4.315], "LDA": [-5.276, -4.168], "HSE06": [-5.674, -3.63]}, "their_places": {"r²SCAN+rVV10": ["0.04 of the way from Γ to K, with 9%, 25%, 33%, 25% and 9% on the layers from the bottom", "Γ, with 13%, 23%, 28%, 23% and 13% on the layers from the bottom"], "rev-vdW-DF2 with spin–orbit coupling": ["0.07 of the way from Γ to K, with 10%, 24%, 31%, 24% and 10% on the layers from the bottom", "Γ, with 15%, 22%, 25%, 22% and 15% on the layers from the bottom"], "HSE06": ["Γ, with 9%, 25%, 33%, 25% and 9% on the layers from the bottom", "Γ, with 13%, 23%, 28%, 23% and 13% on the layers from the bottom"]}, "r²SCAN+rVV10_structure": {"cell_A": [[3.2484, -1.8754, 0.0], [3.2484, 1.8754, 0.0], [0.0, 0.0, 51.0]], "fractional_positions": {"Se": "0.0000 0.0000 0.1374; 0.0000 0.0000 0.2307; 0.6667 0.6667 0.2955; 0.6667 0.6667 0.3888; 0.0000 0.0000 0.4534; 0.0000 0.0000 0.5466; 0.6667 0.6667 0.6112; 0.6667 0.6667 0.7045; 0.0000 0.0000 0.7693; 0.0000 0.0000 0.8626", "Ga": "0.3333 0.3333 0.1602; 0.3333 0.3333 0.2079; 0.0000 0.0000 0.3183; 0.0000 0.0000 0.3660; 0.3333 0.3333 0.4762; 0.3333 0.3333 0.5238; 0.0000 0.0000 0.6340; 0.0000 0.0000 0.6817; 0.3333 0.3333 0.7921; 0.3333 0.3333 0.8398"}}, "run_times": ["r²SCAN+rVV10 relaxation in VASP, 2 runs (4 atoms): 342 to 407 s each on 8 vCPUs (AMD EPYC).", "r²SCAN+rVV10 relaxation in VASP, 2 runs (20 atoms): 660 to 2,316 s each on 32 vCPUs (Intel Xeon).", "r²SCAN+rVV10 relaxation in VASP (4 atoms): 219 s on 16 vCPUs (AMD EPYC).", "r²SCAN+rVV10 single point and bands in VASP (20 atoms): 1,173 s on 32 vCPUs (AMD EPYC).", "rev-vdW-DF2 relaxation in VASP, 2 runs (4 atoms): 129 to 240 s each on 8 vCPUs (AMD EPYC, Intel Xeon).", "rev-vdW-DF2 relaxation in VASP (20 atoms): 1,417 s on 16 vCPUs (AMD EPYC).", "rev-vdW-DF2 single point and bands in VASP (20 atoms): 482 s on 32 vCPUs (AMD EPYC).", "rev-vdW-DF2 single point and bands with spin–orbit coupling in VASP (20 atoms): 3,973 s on 32 vCPUs (AMD EPYC).", "optB86b-vdW relaxation in VASP, 2 runs (4 atoms): 190 to 213 s each on 8 vCPUs (AMD EPYC, Intel Xeon).", "optB86b-vdW relaxation in VASP (20 atoms): 5,251 s on 16 vCPUs (AMD EPYC).", "optB86b-vdW single point and bands in VASP (20 atoms): 557 s on 32 vCPUs (AMD EPYC).", "LDA relaxation in VASP, 2 runs (4 atoms): 106 to 153 s each on 8 vCPUs (AMD EPYC, Intel Xeon).", "LDA relaxation in VASP (20 atoms): 975 s on 16 vCPUs (AMD EPYC).", "LDA single point and bands in VASP (20 atoms): 625 s on 32 vCPUs (AMD EPYC).", "r²SCAN+rVV10 single points with spin in VASP (20 atoms): 2,395 s on 32 vCPUs (Intel Xeon).", "r²SCAN+rVV10 single points of the layers, together and alone, in VASP (20 atoms): 1,424 s on 32 vCPUs (Intel Xeon).", "HSE06-D3(BJ) single point in VASP (20 atoms): 3,762 s on 32 vCPUs (AMD EPYC)."]}